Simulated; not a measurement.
{"material": "amorphous Sb₅₈Ge₅S₃₇", "nominal_atomic_percent": {"Ge": 5.0, "S": 37.0, "Sb": 58.0}, "how_its_cells_were_made": "A learned potential (a NEP) cooled 6 melts of about 100 atoms (starting temperature 1200 K) at 0.7 K/ps, under 0.3 GPa, and another, PET-MAD, annealed them. VASP, in r²SCAN+rVV10 without spin, then relaxed each glass's atoms and volume at 0 K. The melts were cooled under a load, which was chosen to bring six trial glasses near their measured densities. So fast a quench leaves more disorder than a real glass has, and the composition may really crystallise or unmix.", "cell": "Number 4 of 6. One cell's values scatter about the glass's.", "atoms_in_the_cell": {"Ge": 5, "S": 37, "Sb": 58}, "structure": {"method": "A learned potential's quench, last relaxed in r²SCAN+rVV10 by our DFT code.", "cubic_cell_side_angstrom": 14.249, "positions_angstrom": {"Ge": [[11.74, 4.47, 1.19], [6.85, 4.24, 12.1], [12.34, 7.46, 14.07], [8.97, 7.94, 12.69], [0.18, 4.56, 7.75]], "S": [[7.03, 4.94, 9.98], [9.9, 12.82, 4.25], [11.15, 7.3, 5.09], [7.08, 2.57, 1.26], [8.67, 10.04, 11.58], [8.4, 13.71, 1.3], [9.97, 4.32, 3.37], [10.87, 6.69, 1.26], [10.3, 0.46, 7.52], [8.98, 4.11, 12.75], [5.84, 2.28, 11.95], [6.6, 13.19, 12.22], [12.38, 3.37, 8.31], [10.12, 13.19, 12.66], [7.79, 8.44, 0.34], [6.77, 10.88, 5.36], [11.99, 2.95, 12.01], [9.01, 5.95, 7.39], [10.71, 8.83, 8.47], [12.04, 1.69, 4.26], [7.14, 9.13, 8.12], [13.88, 8.93, 0.54], [1.61, 3.34, 9.15], [0.59, 3.35, 5.78], [10.78, 5.9, 10.29], [5.76, 5.57, 13.49], [8.98, 12.31, 9.07], [13.42, 11.83, 2.9], [4.79, 13.29, 7.55], [2.09, 5.89, 12.2], [10.54, 10.76, 0.99], [5.11, 4.78, 2.72], [6.27, 14.14, 4.21], [7.03, 1.93, 7.23], [11.25, 8.49, 12.45], [13.61, 5.57, 13.87], [13.52, 4.87, 2.73]], "Sb": [[8.48, 6.95, 10.02], [10.26, 3.5, 10.5], [1.39, 11.27, 6.31], [3.08, 0.64, 6.75], [13.39, 10.8, 13.24], [10.84, 13.03, 1.98], [2.97, 3.1, 0.32], [5.84, 8.04, 3.1], [13.93, 13.18, 4.92], [10.9, 11.88, 10.63], [7.08, 10.91, 9.9], [6.98, 13.72, 6.51], [12.73, 14.21, 10.63], [4.42, 0.57, 0.49], [1.14, 2.2, 12.57], [2.39, 4.5, 4.52], [2.6, 13.9, 2.55], [3.17, 13.01, 12.87], [12.85, 10.07, 8.59], [2.53, 0.52, 10.62], [12.25, 4.17, 4.65], [3.96, 2.84, 8.42], [9.08, 1.67, 0.11], [4.3, 5.05, 6.58], [4.68, 10.83, 0.04], [6.57, 10.83, 2.87], [7.14, 5.03, 1.3], [11.41, 6.63, 7.59], [9.61, 1.89, 3.77], [1.44, 10.54, 11.33], [13.54, 0.94, 0.08], [0.87, 12.77, 0.33], [11.51, 11.84, 5.89], [8.99, 9.29, 2.32], [3.55, 9.7, 8.81], [8.68, 7.16, 5.18], [3.34, 8.77, 12.98], [1.88, 7.42, 8.41], [14.11, 4.67, 11.57], [6.17, 3.74, 4.79], [12.28, 9.78, 3.96], [4.41, 1.45, 4.32], [8.24, 11.88, 13.67], [9.34, 2.53, 6.64], [4.22, 8.46, 5.57], [0.74, 12.86, 9.51], [7.97, 0.9, 11.76], [3.51, 5.85, 10.24], [14.07, 8.87, 6.08], [5.1, 8.26, 10.79], [0.99, 2.04, 2.23], [1.85, 7.33, 4.27], [8.76, 9.84, 6.43], [3.53, 11.03, 4.43], [14.19, 8.28, 10.4], [3.34, 7.57, 1.7], [12.67, 0.97, 7.9], [2.46, 10.28, 1.86]]}}, "density": {"method": "The volume that VASP's r²SCAN+rVV10 gave after the learned potential's quench.", "known_error": "It was about 4% under the measured density in 32 chalcogenide glasses and films.", "g_per_cm3": 4.94}, "thermal_conductivity": {"method": "Calculated by the harmonic theory of Allen and Feldman, in r²SCAN+rVV10 without spin, by our plane-wave PAW DFT code. That relaxed the cell's atoms again at its volume, to 0.003 eV/Å, and found its force constants by perturbation theory, at 300 eV and Γ. They were interpolated to 4×4×4 wavevectors. The long-ranged forces of the Born charges are left out in this cell, where the filled and empty levels at that k-point, which may be a defect's, lie within 0.5 eV, and the levels there are smeared by 0.05 eV. A mode's diffusivity sums its couplings to the others by the heat flux, and we gave that sum's delta function a Gaussian's standard deviation of 0.43 meV, which is four spacings of the lower half of the modes. The modes have Bose–Einstein statistics, and the structure is frozen at every temperature. Anharmonicity, the long free paths of sound waves, any electrons' heat and a film's interfaces are left out.", "known_error": "It usually reads low, and it failed its check on changes. For about 35 chalcogenide glasses and films at room temperature, it gave a median of about 0.75 of the measured value, and 0.6 to 1.15 for eight in ten. Most bulk selenides read about 0.7, as did Ge₂Sb₂Te₅, the best-measured film, while one laboratory's films and two Te-rich glasses mostly read high. It followed the changes among bulk Ge–Ga–Se glasses, but among like tellurides it did worse than assuming none. Other temperatures are unchecked, and many such glasses soften or crystallise below 600 K.", "at_300_k_w_per_m_k": 0.158, "along_x_y_and_z_at_300_k_w_per_m_k": [0.131, 0.164, 0.178], "by_temperature_w_per_m_k": {"100 K": 0.14, "150 K": 0.15, "200 K": 0.154, "250 K": 0.156, "300 K": 0.158, "400 K": 0.159, "500 K": 0.16, "600 K": 0.16}}, "run_times": ["r²SCAN+rVV10 relaxation, perturbation theory and Allen–Feldman sums in our DFT code (100 atoms): 676 s on 16 vCPUs (AMD EPYC)."]}